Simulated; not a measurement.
{"formula": "C14H14F3NO3", "space_group": "P-1", "property": "orbital make-up of the electronic states", "method": {"name": "r²SCAN+rVV10, with Löwdin's projections of the states", "program": "our DFT code", "known_error": "In our tests on 61 crystals, our DFT code and VASP agreed within 0.05 eV on a centre and 1 point on a share nine times in ten, but another choice of orbitals often changes a share by 10 to 60% of itself, and typically moves a centre by 0.1 eV, or by 0.3 for an early metal's d and 0.7 for a metal's p."}, "notes": ["Our DFT code projects the states on free atoms' orbitals, made orthogonal by Löwdin's method, and our own script averages over energy, so counts and shares are approximate.", "A shell's centre is the mean energy of the middle 80% of its filled states, over all its element's atoms, and its marks are the means around their 10% and 90% points. Its count includes its share of the bonds, so a formally empty shell has one too.", "Energies are from the valence-band top, and states are counted down to −12 eV. A shell may have gaps between its marks, so its centre is a mean and needn't be a level. Weight in a distant band can pull a mark far out, and the centre too.", "The shares of the highest filled and the lowest empty state are means over any states that are degenerate with them. Those within 0.3 eV can differ, since a flatter band nearby can outweigh that state.", "The rest of the states lies in shells that aren't named, such as most elements' outer s, or in no orbital, as between the atoms.", "The remaining notes are on the crystal's structure and ground state.", "In a crystal of molecules, the gap in r²SCAN+rVV10 was typically 35 to 45% narrower than by G₀W₀ in our tests."], "caution": "Some of these results are doubtful; see the notes after them.", "values": {"filled_shells": {"C 2p": {"electrons_per_atom": 2.6, "centre_eV": -5.38, "lower_mark_eV": -9.7, "upper_mark_eV": -1.8}, "H 1s": {"electrons_per_atom": 0.7, "centre_eV": -5.92, "lower_mark_eV": -9.9, "upper_mark_eV": -3.1}, "O 2p": {"electrons_per_atom": 4.5, "centre_eV": -3.6, "lower_mark_eV": -7.4, "upper_mark_eV": -1.0}, "N 2p": {"electrons_per_atom": 3.3, "centre_eV": -6.03, "lower_mark_eV": -10.1, "upper_mark_eV": -1.5}, "F 2p": {"electrons_per_atom": 5.1, "centre_eV": -6.47, "lower_mark_eV": -9.9, "upper_mark_eV": -4.7}}, "shares_within_0.3_eV_of_the_valence_band_top_percent": {"C 2p": 67, "O 2p": 14, "N 2p": 11, "H 1s": 6, "the rest": 1}, "shares_within_0.3_eV_of_the_conduction_band_bottom_percent": {"C 2p": 73, "N 2p": 19, "O 2p": 3, "H 1s": 3, "the rest": 2}, "shares_of_the_highest_filled_state_percent": {"C 2p": 65, "N 2p": 17, "O 2p": 10, "H 1s": 7, "the rest": 1}, "shares_of_the_lowest_empty_state_percent": {"C 2p": 72, "N 2p": 21, "H 1s": 3, "O 2p": 2, "the rest": 2}}, "structure": {"cell": {"a": 7.663, "b": 9.74, "c": 9.948, "alpha": 117.91, "beta": 88.4, "gamma": 105.01}, "sites": [["C", "2i", -0.0004, 0.2384, 0.2707], ["C", "2i", 0.0487, 0.7966, 0.877], ["C", "2i", 0.0344, 0.3143, 0.0726], ["C", "2i", 0.1486, 0.8446, 0.1666], ["C", "2i", 0.1304, 0.381, 0.3723], ["C", "2i", 0.168, 0.4563, 0.1705], ["C", "2i", 0.1662, 0.4036, 0.5233], ["C", "2i", 0.2153, 0.4893, 0.3174], ["C", "2i", 0.2863, 0.5254, 0.6433], ["C", "2i", 0.2938, 0.0742, 0.6032], ["C", "2i", 0.305, 0.5218, 0.7833], ["C", "2i", 0.3903, 0.1418, 0.7662], ["C", "2i", 0.4207, 0.6785, 0.6615], ["C", "2i", 0.4918, 0.2374, 0.1722], ["H", "2i", 0.0692, 0.8464, 0.6905], ["H", "2i", 0.1078, 0.9548, 0.2001], ["H", "2i", 0.0849, 0.3069, 0.5434], ["H", "2i", 0.1514, 0.9079, 0.9491], ["H", "2i", 0.1691, 0.8307, 0.2665], ["H", "2i", 0.2346, 0.5395, 0.1293], ["H", "2i", 0.2745, 0.8507, 0.1127], ["H", "2i", 0.2309, 0.4279, 0.8096], ["H", "2i", 0.319, 0.6002, 0.389], ["H", "2i", 0.3442, 0.2132, 0.1609], ["H", "2i", 0.355, 0.7566, 0.6437], ["H", "2i", 0.4659, 0.6668, 0.9925], ["H", "2i", 0.475, 0.8762, 0.8981], ["H", "2i", 0.4781, 0.3479, 0.4196], ["O", "2i", -0.0068, 0.2953, 0.933], ["O", "2i", 0.3735, 0.0448, 0.8161], ["O", "2i", 0.4688, 0.2906, 0.8292], ["N", "2i", 0.4271, 0.6475, 0.8833], ["F", "2i", 0.1381, 0.1186, 0.6154], ["F", "2i", 0.2464, 0.9115, 0.5232], ["F", "2i", 0.3937, 0.1294, 0.5164]], "relaxed_in": "r²SCAN+rVV10", "starting_structure": "a measured one from the Crystallography Open Database"}, "ground_state": {"method": "r²SCAN+rVV10", "program": "our DFT code", "energy_above_hull_meV_per_atom": 262, "magnetic_order": "none"}, "notes_on_the_results": {"notes": ["What a shell has below the lowest energy that is counted, as in the 2s bands of N, O and F, is left out, so its count can be short. That limit may run through a band here, so the marks and centres of N 2p may depend on it.", "The remaining notes are on the crystal's structure and ground state.", "Its volume ends 9% smaller than in the measured structure from which it began. The calculation leaves out thermal and zero-point expansion."]}, "run_times": {"this_property": ["Our DFT code, r²SCAN+rVV10 single point with density of states (70 atoms, 36 k-points, 392-point k-mesh for the density of states): 4.7 min on 16 vCPUs (Intel Xeon)."]}}